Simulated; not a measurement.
{"formula": "RuMo2Se4", "space_group": "P-1", "property": "refractive index and optical absorption", "method": {"name": "r²SCAN by independent particles, moved to HSE06's gap, without excitons, local fields, phonons or spin–orbit coupling", "program": "dft", "known_error": "In our tests on 54 crystals with direct gaps over 1.2 eV, it missed the refractive index measured below the gap by 3% on average, while Abbe numbers were about a quarter too high, and absorption near the edge was often only half the measured."}, "notes": ["The onsets share the error of HSE06's gap. In our tests on 13 compounds of Ru, Rh or Os without moments, to which it gave under 2.3 eV, HSE06's gap was always wider than the measured one, by 0.35 eV on average."], "caution": "Some of these results are doubtful; see the notes after them.", "values": {"refractive_index_at_long_wavelengths": 3.88, "electronic_permittivity": 15.1, "refractive_index_at_589_nm": 4.23, "refractive_index_at_589_nm_by_polarisation": {"at 42° from c": 3.98, "at 38° from b": 4.2, "at 20° from a": 4.5}, "birefringence_at_long_wavelengths": 0.176, "birefringence_at_589_nm": 0.516, "abbe_number": null, "onset_of_direct_absorption_at_1_per_μm_eV": 1.09, "onset_above_band_gap_eV": 0.01, "onset_of_direct_absorption_at_10_per_μm_eV": 1.48, "direct_absorption_at_589_nm_per_μm": 24, "efficiency_of_an_ideal_solar_cell_0.5_μm_thick_by_direct_absorption_percent": 31.8}, "structure": {"cell": {"a": 6.708, "b": 9.285, "c": 9.807, "alpha": 90.03, "beta": 90.82, "gamma": 95.23}, "sites": [["Ru", "2i", 0.0503, 0.3204, 0.4107], ["Ru", "2i", 0.0896, 0.1063, 0.8383], ["Mo", "2i", 0.0416, 0.827, 0.915], ["Mo", "2i", 0.0833, 0.6058, 0.3478], ["Mo", "2i", 0.263, 0.5214, 0.5671], ["Mo", "2i", 0.2631, 0.0191, 0.0675], ["Se", "2i", 0.1214, 0.5817, 0.7979], ["Se", "2i", 0.1286, 0.0712, 0.3023], ["Se", "2i", 0.2144, 0.7532, 0.1326], ["Se", "2i", 0.2335, 0.2496, 0.6208], ["Se", "2i", 0.2767, 0.7848, 0.5049], ["Se", "2i", 0.2871, 0.2804, 0.9907], ["Se", "2i", 0.3688, 0.4466, 0.3232], ["Se", "2i", 0.3694, 0.9479, 0.8232]], "relaxed_in": "r²SCAN", "starting_structure": "a calculated one from the Alexandria database"}, "ground_state": {"method": "r²SCAN", "program": "dft", "energy_above_hull_meV_per_atom": 0, "magnetic_order": "none"}, "notes_on_the_results": {"notes": ["Every transition is moved up by 0.36 eV, which makes the least direct gap 1.07 eV, as in HSE06. That is also its band gap.", "The transition across r²SCAN's least direct gap, at Γ, is weak: its Kane energy 2|p|²/m is 0.77 eV, as a mean over polarisations. The first transition at that point whose mean Kane energy is 1 eV or more lies 1.48 eV higher.", "Some polarisation reaches 1 per μm at 1.07 eV, and at 1.41 eV all of them do, a spread of 0.34 eV. The first polarisation lies at 8° from b and the last at 23° from a, 81° apart.", "Up to 8 eV, the mean ε₂, smoothed by 0.1 eV, has a peak of 16 at 3.3 eV.", "Light of 589 nm lies above the direct gap, so the index there is the real part of a complex one, which we haven't tested and which can change fast with the wavelength. The mean index doesn't rise from 656 nm to 486, where it is 4.27 and 4.01, so it has no Abbe number.", "Sunlight (AM1.5G) offers 44.8 mA/cm² above the band gap of 1.07 eV, of which a film 500 nm thick on a mirror, with no reflection at its front, absorbs 44.3. With only the radiative loss of a perfect absorber with that gap, a film's efficiency would be 31.8%.", "Spin–orbit coupling, which is left out, narrows the band gap by 0.08 eV, and may move the onsets by as much.", "The remaining notes are on the crystal's structure and ground state.", "At its size, the gap in r²SCAN is typically 20 to 40% too narrow, by our tests, and can be under half the real one."]}, "run_times": {"this_property": ["HSE06 single point with band energies (28 atoms, 20 k-points, bands at 7 k-points): 68 s on 32 vCPUs (Intel Xeon).", "HSE06 single point (28 atoms, 20 k-points): 48 s on 32 vCPUs (Intel Xeon).", "r²SCAN single point with independent-particle optics (28 atoms, 60 k-points, 30-point k-mesh for the optics, 390 bands, k·p interpolation between the k-points): 5.2 min on 16 vCPUs (Intel Xeon).", "r²SCAN single point with independent-particle optics (28 atoms, 60 k-points, 1 k-point for the optics, 100 empty bands): 2.0 min on 16 vCPUs (Intel Xeon).", "Together these used 2.9 vCPU-hours."]}}